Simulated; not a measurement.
{"formula": "NH4K5Zn4Sn5S17", "space_group": "I-4m2", "property": "lattice thermal conductivity", "of": {"temperature_K": 300}, "method": {"name": "the phonons' Boltzmann equation by relaxation times, with three-phonon and isotope scattering, and wave-like tunnelling between branches, on forces from r²SCAN+rVV10", "program": "The DFT code and phono3py 4.13, with our own scripts for the force constants", "known_error": "In our tests near 300 K, some in PBEsol, crystals that were too anharmonic for this method or had imaginary modes came out at 0.3 to 4 times the measured value."}, "notes": ["Hydrogen's zero-point motion is large, and its effect on the force constants is left out.", "The values leave out spin–orbit coupling.", "The remaining notes are on the crystal's structure and ground state.", "The gap in r²SCAN+rVV10 is typically 20 to 30% too narrow, by our tests."], "caution": "Some of these results are doubtful; see the notes after them.", "structure": {"cell": {"a": 13.813, "c": 9.343}, "sites": [["K", "2a", 0, 0, 0], ["K", "8g", 0.2636, 0.2636, 0], ["Zn", "8i", 0.1386, 0, 0.3583], ["Sn", "2c", 0, 0.5, 0.25], ["Sn", "8i", 0.224, 0, 0.7285], ["N", "2d", 0, 0.5, 0.75], ["H", "8i", 0.44, 0, 0.1855], ["S", "2b", 0, 0, 0.5], ["S", "8i", 0.2825, 0, 0.4886], ["S", "8i", 0.3585, 0, 0.9022], ["S", "16j", 0.1363, 0.1428, 0.7872]], "relaxed_in": "r²SCAN+rVV10", "starting_structure": "a measured one from the Crystallography Open Database"}, "values": {"conductivity_W_per_m_K": null}, "ground_state": {"method": "r²SCAN+rVV10", "program": "dft", "energy_above_hull_meV_per_atom": 17, "magnetic_order": "none"}, "notes_on_the_results": {"notes": ["The conductivity isn't settled, since the fitted force constants give imaginary phonons, among them one of 60i cm⁻¹ at Γ, moving the atoms mostly perpendicular to c, with 83% of its kinetic energy on H, so the crystal is probably unstable at 0 K in this method.", "With the imaginary modes simply left out, phono3py gives 47 W/(m K) at 300 K, as a mean over directions, with principal values from 43 to 54. That is by relaxation times and tunnelling, and without four-phonon scattering. It may be far off, and counts as no value. In our test in DFT, five real crystals with modes of up to 110i cm⁻¹ came out at 0.3 to 1.9 times their measured conductivities.", "Its harmonic spectrum, by frozen waves, leaves it unsettled whether any mode is imaginary. The lowest came out at 67i cm⁻¹ at Γ."]}, "run_times": {"this_property": ["Drawing of randomly displaced supercells: 2 s on 4 vCPUs (AMD EPYC).", "r²SCAN+rVV10 single point, 44 runs: from 12 s (108 atoms, 2 k-points) to 2.1 min (180 atoms, 2×2×2 k-mesh) on 16 vCPUs (AMD EPYC), summing to 23 min.", "r²SCAN DFPT permittivity and Born charges with their ground state (36 atoms, 3×3×3 k-mesh, further k-points of its own for the field's response): 47 s on 16 vCPUs (AMD EPYC).", "phono3py, harmonic phonons, after a fit of force constants to given forces (36 atoms, 90 q-points): 2.1 min on 16 vCPUs (AMD EPYC).", "phono3py, phonon Boltzmann transport by relaxation times with three-phonon scattering, after a fit of force constants to given forces (36 atoms, 90 q-points): 3.1 min on 16 vCPUs (AMD EPYC).", "Together these used 7.8 vCPU-hours."]}}